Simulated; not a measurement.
{"formula": "FeCo4", "space_group": "R-3m", "property": "relaxed structure and formation energy", "method": {"name": "r²SCAN", "program": "dft", "known_error": "On magnetic metals in our tests, it missed measured formation enthalpies by 0.08 eV per atom and volumes by 2% on average. Its competing phases and elements may have used any of our builds. Put on one zero, their energies agreed within 0.13 meV per atom in nine of ten, but about one magnetic run in fifty ended in another state."}, "notes": ["A learned potential took the relaxation's first steps, and DFT finished it. No distortion of lower symmetry was looked for, except any that an order of spins or orbitals brings, so the crystal may be unstable against one.", "The hull is built from a list of measured and predicted phases of these elements, in the same method. Most of those were relaxed by a learned potential and then loosely by DFT, which in a few left the potential's cell as it was.", "In our tests the cohesive energies of 22 transition metals missed by 0.4 eV per atom on average, and a compound carries its elements' errors in proportion.", "The states at the Fermi level are averaged over about 0.1 eV.", "A label such as Co1 counts that element's sites, in the structure's order.", "The formation energy is relative to ferromagnetic bcc Fe and ferromagnetic fcc Co (lower in r²SCAN than its usual form).", "Our list of phases has no other structure of this formula, so none was compared.", "r²SCAN puts the magnetic metals Cr, Fe and Co too low in energy beside many of their compounds, so one that has been made can seem unstable, most of all where that element is among its competing phases. In our tests, the formation energies of CoSb, Co₂P, Zr₂Co, HfCo₂, FeGe, FeSi and Cr₃Si lay about 0.1 to 0.2 eV per atom above measured ones, but those of Pt's alloys with Cr or Fe (CrPt₃, FePt, FePt₃ and Fe₃Pt) lay about as far below.", "r²SCAN can give a metal moments that are too large, or that the real one lacks, and can choose the wrong order."], "structure": {"cell": {"a": 3.981, "c": 12.191}, "sites": [["Fe", "3a", 0, 0, 0], ["Co", "6c", 0, 0, 0.1979], ["Co", "6c", 0, 0, 0.4003]], "relaxed_in": "r²SCAN", "before_relaxation": {"source": "a calculated one from the Alexandria database", "space_group": "R-3m", "cell": {"a": 3.991, "c": 12.218}, "sites": [["Fe", "3a", 0, 0, 0], ["Co", "6c", 0, 0, 0.1949], ["Co", "6c", 0, 0, 0.3988]]}}, "values": {"formation_energy_eV_per_atom": -0.079, "energy_above_hull_meV_per_atom": 9, "cohesive_energy_eV_per_atom": 4.79, "band_gap_eV": 0.0, "states_at_fermi_level_per_eV_per_atom": 0.71, "unenhanced_sommerfeld_coefficient_mJ_per_K2_per_mol_of_atoms": 1.68, "density_g_per_cm3": 8.68, "volume_Å3_per_atom": 11.15, "magnetic_order": "ferromagnetic", "kind_of_order_is_decided_in_this_method": true, "net_moment_μB_per_formula_unit": 10.53, "dimensions_of_bonding": 3, "is_polar": false, "nearest_neighbours_Å": {"Fe–Co": 2.41, "Co–Co": 2.42}, "neighbours": {"Fe": "14 Co (2 at 2.41, 6 at 2.44 and 6 at 2.83 Å)", "Co1": "4 Fe (1 at 2.41 and 3 at 2.83 Å) and 10 Co (7 at 2.42 to 2.47 and 3 at 2.80 Å)", "Co2": "11 Co (5 at 2.43 to 2.47 and 6 at 2.80 to 2.82 Å) and 3 Fe at 2.44 Å"}, "shortest_distances_of_other_pairs_Å": {"Fe–Fe": 3.98}, "lowest_mixture_of_other_formulas": [{"formula": "Co", "share_of_atoms": 0.533}, {"formula": "Fe3Co4", "space_group": "I4/mmm", "share_of_atoms": 0.467, "formation_energy_eV_per_atom": -0.189, "structure_is_from": "Alexandria"}], "energy_above_that_mixture_meV_per_atom": 9}, "measured": ["Measured on Fe0.2Co0.8 (alloy): saturation moment per atom 1.95 μB."], "run_times": {"relaxation_and_ground_state": ["The learned potential PET-OMat, first guess at the structure, which DFT may not use (5 atoms): 8 s on 4 vCPUs (AMD EPYC).", "r²SCAN single point, 14 runs: from 5 s (5 atoms, 800 k-points, light settings) to 20 s (5 atoms, 800 k-points, spin-polarised, light settings) on 4 vCPUs (AMD EPYC), summing to 2.8 min.", "r²SCAN single point, 11 runs (spin-polarised): from 7 s (10 atoms, 400 k-points, light settings) to 41 s (20 atoms, 400 k-points) on 16 vCPUs (AMD EPYC), summing to 2.5 min.", "r²SCAN relaxation (5 atoms, 675 k-points, spin-polarised, 6 steps): 14 s on 4 vCPUs (AMD EPYC).", "r²SCAN relaxation, 4 runs (spin-polarised): from 8 s (5 atoms, 675 k-points, 2 steps) to 31 s (20 atoms, 168 k-points, 8 steps) on 16 vCPUs (AMD EPYC), summing to 69 s.", "r²SCAN single point with band energies (5 atoms, 1,600 k-points, bands at 505 k-points, spin-polarised): 17 s on 16 vCPUs (AMD EPYC).", "Together these used 75 vCPU-minutes."]}}